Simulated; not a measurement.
{"material": "amorphous Ni₈₂La₁₂P₆", "nominal_atomic_percent": {"La": 12.0, "Ni": 82.0, "P": 6.0}, "how_its_cells_were_made": "The learned potential PET-MAD-S 1.6 cooled 6 melts of about 100 atoms (starting temperature 1700 to 2000 K) at 18 to 22 K/ps, with its pressure corrected to DFT's, to 45% of their starting temperature, and then to 300 K in a few ps. VASP, in r²SCAN at one k-point, with collinear spin from a ferromagnetic start, then relaxed each glass's atoms and volume at 0 K. So fast a quench leaves more disorder than a real glass has, and the composition may really crystallise or unmix.", "cell": "Number 4 of 6. One cell's values scatter about the glass's.", "atoms_in_the_cell": {"La": 12, "Ni": 82, "P": 6}, "structure": {"method": "A learned potential's quench, relaxed in r²SCAN by VASP.", "cubic_cell_side_angstrom": 11.073, "positions_angstrom": {"La": [[7.85, 9.04, 0.24], [6.78, 7.92, 5.91], [6.75, 0.31, 3.72], [3.1, 10.64, 8.23], [0.78, 4.61, 9.07], [2.2, 11.0, 1.14], [4.31, 3.1, 7.72], [0.68, 0.16, 4.93], [8.22, 5.04, 7.91], [4.08, 7.68, 10.99], [8.81, 3.51, 11.01], [0.96, 6.0, 3.89]], "Ni": [[1.05, 9.03, 10.23], [6.96, 1.0, 0.12], [4.02, 9.41, 5.42], [0.14, 3.21, 4.56], [6.46, 4.92, 5.7], [6.2, 0.52, 8.95], [5.54, 4.87, 9.85], [2.14, 8.31, 6.18], [1.34, 3.38, 0.54], [9.26, 4.31, 2.84], [2.41, 5.33, 1.16], [3.42, 4.07, 3.08], [8.52, 0.45, 5.96], [7.19, 6.21, 10.75], [10.97, 5.43, 1.06], [2.67, 2.3, 5.22], [0.63, 9.42, 7.72], [0.41, 9.16, 2.64], [1.18, 2.03, 7.38], [5.02, 0.83, 1.48], [7.43, 8.56, 3.09], [1.38, 6.7, 10.58], [2.48, 8.6, 3.73], [7.95, 10.22, 8.04], [9.34, 10.18, 2.62], [5.49, 2.99, 2.54], [4.16, 8.01, 7.53], [4.83, 5.8, 7.02], [10.48, 2.22, 8.92], [8.69, 6.43, 1.57], [6.62, 2.83, 9.3], [8.13, 7.85, 8.86], [8.98, 9.46, 4.82], [10.61, 7.42, 9.12], [7.0, 4.73, 1.77], [1.98, 2.02, 9.79], [0.2, 7.15, 6.91], [9.06, 0.55, 9.97], [5.75, 3.13, 0.3], [0.55, 0.16, 9.44], [10.56, 10.3, 0.5], [3.43, 3.96, 10.42], [3.55, 5.93, 8.99], [4.32, 1.54, 10.29], [4.52, 0.71, 5.56], [10.2, 0.23, 7.56], [10.32, 1.53, 2.53], [3.88, 7.01, 5.17], [10.62, 7.85, 0.73], [9.55, 8.76, 7.0], [7.2, 3.7, 3.89], [1.78, 7.64, 1.62], [7.37, 2.72, 6.05], [5.94, 6.89, 8.75], [5.0, 8.28, 3.5], [9.46, 6.87, 5.4], [5.47, 9.53, 1.6], [3.46, 2.62, 1.21], [3.81, 1.6, 3.38], [4.05, 10.44, 3.36], [9.02, 2.2, 4.36], [9.63, 7.8, 3.19], [1.96, 7.63, 8.5], [7.81, 6.08, 3.78], [5.4, 5.37, 3.67], [8.26, 1.71, 8.1], [1.68, 2.42, 2.89], [0.13, 8.55, 4.96], [10.9, 4.96, 6.32], [9.91, 2.58, 6.57], [10.94, 1.62, 0.14], [5.57, 10.12, 6.98], [2.32, 5.9, 6.86], [6.2, 6.97, 1.91], [9.89, 9.58, 9.26], [5.9, 9.17, 9.07], [3.59, 4.68, 5.3], [7.81, 2.33, 2.07], [3.6, 6.57, 2.77], [5.14, 2.97, 4.89], [8.93, 4.48, 5.24], [4.74, 5.06, 1.21]], "P": [[5.19, 10.59, 10.69], [6.46, 0.94, 6.8], [0.01, 3.51, 2.18], [1.65, 3.87, 6.19], [9.41, 6.39, 10.54], [8.92, 0.66, 1.12]]}}, "density": {"method": "The volume that VASP's r²SCAN gave after the learned potential's quench.", "known_error": "Against 31 measured amorphous metals it was 3% high on average, and its root-mean-square error in a change was 9%.", "g_per_cm3": 8.15}}